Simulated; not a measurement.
{"formula": "BaNb2O6", "space_group": "P4/m", "property": "Bader charges", "method": {"name": "r²SCAN, with Bader's analysis of the density", "program": "our DFT code", "known_error": "In our tests on over 100 crystals, our DFT code's and VASP's mean charges of an element differed by 0.01 e in the median, and by about 0.3 e at most, in perchlorates, where our DFT code's match a calculation with all the electrons."}, "notes": ["Sites are numbered by element in the order of the structure's list, and are given only where an element's atoms differ by 0.05 e or more.", "A Bader charge is not an oxidation state: in a salt it's usually smaller, and in an alloy it also counts how the atoms share the space.", "Our own script averages the atoms' charges, and gives any maximum of the density on a bond between two like atoms of a non-metal or metalloid to those atoms.", "The remaining notes are on the crystal's structure and ground state.", "The gap in r²SCAN is typically 20 to 30% too narrow, by our tests."], "values": {"mean_charges_e": {"Ba": 1.65, "Nb": 2.91, "O": -1.24}, "charges_of_unlike_sites_e": {"Ba1": 1.59, "Ba2": 1.66, "O1": -1.23, "O2": -1.25, "O3": -1.21, "O4": -1.27, "O5": -1.28, "O6": -1.25, "O7": -1.26, "O8": -1.2}, "mean_basin_volumes_Å3": {"Ba": 22.8, "Nb": 9.0, "O": 14.1}}, "structure": {"cell": {"a": 12.654, "c": 3.937}, "sites": [["Ba", "1a", 0, 0, 0], ["Ba", "4j", 0.1727, 0.3307, 0], ["Nb", "2f", 0, 0.5, 0.5], ["Nb", "4k", 0.0809, 0.7831, 0.5], ["Nb", "4k", 0.2943, 0.5665, 0.5], ["O", "2e", 0, 0.5, 0], ["O", "4j", 0.0671, 0.7886, 0], ["O", "4j", 0.292, 0.5825, 0], ["O", "4k", 0.0133, 0.3442, 0.5], ["O", "4k", 0.0757, 0.1377, 0.5], ["O", "4k", 0.1555, 0.4994, 0.5], ["O", "4k", 0.2157, 0.7178, 0.5], ["O", "4k", 0.3505, 0.4284, 0.5]], "relaxed_in": "r²SCAN", "starting_structure": "a calculated one from the Open Quantum Materials Database"}, "ground_state": {"method": "r²SCAN", "program": "our DFT code", "energy_above_hull_meV_per_atom": 28, "magnetic_order": "none"}, "notes_on_the_results": {"notes": ["The remaining notes are on the crystal's structure and ground state.", "The crystal lies 28 meV per atom above another structure of this formula, a measured one (COD 1534920) in space group P2_1/c."]}, "run_times": {"this_property": ["Our DFT code, r²SCAN single point with Bader charges (45 atoms, 90 k-points): 27 s on 16 vCPUs (AMD EPYC)."]}}